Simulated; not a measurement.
{"title": "SF₆ breaking its S–F bond, on bare Cu(110)", "sort": "an etchant's dissociation", "process": "chemical etching, by neutral molecules or atoms in a vacuum, with no ions, light or solvent", "equation": "the surface + SF₆(g) → 2 F (each on 2 Cu) + SF₄ (on 1 Cu), where S73–F77 is stretched by over a fifth, where the SF₄ is held only through its F, with no bond from its S to the surface", "notation": "A star marks an atom that is bound to the rest of the solid, a dot a dangling bond, and (g) one molecule or atom in the gas.", "surface": "bare Cu(110).", "molecules": ["SF₆, sulfur hexafluoride"], "series": [{"series": "A molecule breaks one of its bonds on a bare surface (the surface: bare Cu(110))", "what_changes": "the etchant", "here": "SF₆"}, {"series": "A molecule breaks one of its bonds on a bare surface (the etchant: SF₆)", "what_changes": "the surface and its site", "here": "bare Cu(110)"}], "method": {"slab": "The slab was cut from the bulk crystal, with 6 atomic layers. The lowest 2 are held at the bulk's places. For this record DFT relaxed all but the 24 held atoms of the slab's 72 (Cu₇₂), in a periodic cell of 10.07 by 10.68 Å at 90° (1.08 nm²) that is 25 Å high.", "dft": "Plane-wave PAW DFT, with a cutoff of 570 eV (around which the plane waves fade out), a 4×4 mesh of k-points shifted from Γ by 0.5 and 0.5 of a step, Gaussian smearing of 0.2 eV and a dipole correction. Each gas is one molecule in a box, at the same cutoff. Structures were converged on r²SCAN+rVV10's own forces, to 0.03 eV/Å unless a doubt says otherwise, by our optimiser, in which a learned potential only chooses the next point. Each energy is then a single point with a search for lower electronic states, magnetic ones included. The values in rev-vdW-DF2 and RPBE are such single points on r²SCAN+rVV10's structures, and not those methods' own minima or saddles. RPBE has no dispersion term, so can put a state that dispersion binds, as it does a large adsorbed molecule, far too high.", "search": "Paths were searched with the potential PET-MAD (PET-MAD-S 1.6, learned from r²SCAN without spin), with D3(BJ) added. From 8 choices of reacting atoms it relaxed 98 poses with the bonds half made, tried to climb from 5 of them to saddles, and drove the bonds from 10 other starts, and found 8 paths, repeats included. The choices were of these sorts: with only F drawn to Cu; with F drawn to Cu and S to Cu. 2 of the lowest paths were then tried in DFT. The record gives one that runs downhill from the gas if there is one, and otherwise the lowest, preferring those without side reactions. Each saddle has a negative curvature in DFT, and was followed down on both sides. A lower path, or another reaction altogether, may exist. Any barrier between the gas and the path's start wasn't searched for in DFT. Beside those counts, a second search from 21 new starts, with another learned potential, offered DFT no further path. The lowest product was sought from poses of the whole gas, and then by 532 relaxations in another learned potential, with the fragments set down at random sites or as in like cases' products. DFT relaxed 2 of the forms that those searches gave. The times that are listed leave out those searches' runs on the potentials.", "zero_point_terms": "They are harmonic, from the vibrations of 9 atoms at and around the reacting bonds, with all the others held.", "warnings": "The optimiser's points go through the program's interface for dynamics, which can warn of a trajectory's energy whenever the search jumps to an unrelated structure. A real change of electronic state at a given structure shows against its single point, and is then listed as a doubt."}, "known_errors": ["This sort of step hasn't been checked against measurements. Where 17 saddles from the same search were set against experiments, mostly for small molecules on silicon and metals, r²SCAN+rVV10's energy from the gas was off by 0.38 eV on average (70% of their mean size), and too low in 16. In a related check of 14 measured bonds of H, O, Cl and I atoms to metals, r²SCAN+rVV10 overbound by a mean 12% (28% in the four with a halogen), where RPBE erred by 5%.", "In a random 44 steps with a whole barrier, a harder search from another seed moved that by a mean 0.04 eV (3%), and lowered no highest saddle by over 0.05 eV, but in two it found only a barrier 0.3 or 0.5 eV (5 or 48%) higher. Of eight with a partial or stray path, it lowered one by 1.05 eV (75% of those barriers' mean). Of 11 with no barrier, it gave a saddle in one. ", "Energies are electronic ones, extrapolated to no smearing, with no zero-point, thermal or entropy terms and no spin–orbit coupling. They hold for this slab and coverage, and the slab's size wasn't varied for this case."], "doubts": ["Some of these results are doubtful; see the notes after them."], "reacting_bonds": {"mechanism_searched": "One S–F bond parts. The halves were drawn towards open atoms of the surface, but are free to end anywhere, or to part further.", "site_and_mechanism": "with F drawn to Cu and S to Cu", "bonds_to_break": ["F74–S73"], "pairs_that_the_search_drew_together": ["Cu61–F74", "Cu64–S73"]}, "outcome": "One saddle was found on the path. The lowest product found in which three of the gas's bonds have parted is 3 F (each on 2 Cu) + SF₃ (on 3 Cu). A separate search gave no usable product with just one of the gas's bonds parted.", "values": [{"quantity": "barrier", "definition": "The energy of the saddle less that of the path's start.", "eV": {"r²SCAN+rVV10": 0.15, "rev-vdW-DF2": 0.01, "RPBE": 0.2}, "agreement": "The slab's 2 methods with dispersion span 0.14 eV, or 93% of r²SCAN+rVV10's value.", "zero_point_term_to_add_eV": {"r²SCAN+rVV10": -0.12}}, {"quantity": "saddle's energy from the gas", "definition": "The energy of the saddle less that of the reactants apart. It's negative where the saddle lies below the gas's level.", "eV": {"r²SCAN+rVV10": -0.13, "rev-vdW-DF2": -0.15, "RPBE": 0.4}, "agreement": "The slab's 2 methods with dispersion agree on the sign, and span 0.02 eV, or 15% of r²SCAN+rVV10's value. RPBE, without dispersion, has the opposite sign to r²SCAN+rVV10.", "zero_point_term_to_add_eV": {"r²SCAN+rVV10": -0.12}}, {"quantity": "reverse barrier", "definition": "The energy of the saddle less that of the path's end.", "eV": {"r²SCAN+rVV10": 3.05, "rev-vdW-DF2": 2.8, "RPBE": 2.6}, "agreement": "The slab's 2 methods with dispersion span 0.25 eV, or 8% of r²SCAN+rVV10's value.", "zero_point_term_to_add_eV": {"r²SCAN+rVV10": 0.03}}, {"quantity": "largest rise", "definition": "Each method's own largest rise from one state to a later one, between the reactants and the products, among the states that it calculated. In r²SCAN+rVV10 it's from the path's start to the saddle.", "eV": {"r²SCAN+rVV10": 0.15, "rev-vdW-DF2": 0.01, "RPBE": 0.4}, "agreement": "The slab's 2 methods with dispersion span 0.14 eV, or 93% of r²SCAN+rVV10's value.", "zero_point_term_to_add_eV": {"r²SCAN+rVV10": -0.12}}, {"quantity": "adsorption energy", "definition": "The energy of the path's start less that of the reactants apart. It's negative where the gas binds, before it reacts. Only places near the reacting sites were searched.", "eV": {"r²SCAN+rVV10": -0.28, "rev-vdW-DF2": -0.17, "RPBE": 0.2}, "agreement": "The slab's 2 methods with dispersion agree on the sign, and span 0.11 eV, or 39% of r²SCAN+rVV10's value. RPBE, without dispersion, has the opposite sign to r²SCAN+rVV10.", "zero_point_term_to_add_eV": {"r²SCAN+rVV10": 0.0}}, {"quantity": "reaction energy", "definition": "The energy of the path's end less that of the reactants apart. It's negative where the step releases energy. The product is the minimum in which this path ends, and may not be the lowest.", "eV": {"r²SCAN+rVV10": -3.18, "rev-vdW-DF2": -2.96, "RPBE": -2.2}, "agreement": "The slab's 2 methods with dispersion agree on the sign, and span 0.22 eV, or 7% of r²SCAN+rVV10's value. RPBE, without dispersion, has the same sign as r²SCAN+rVV10.", "zero_point_term_to_add_eV": {"r²SCAN+rVV10": -0.15}}, {"quantity": "reaction energy to the lowest product found", "definition": "The energy of a further splitting, to the lowest product of a separate search over sites and conformers, which a learned potential proposed and DFT relaxed. No path to that product was calculated. This case's series take this value. In it S73 is bonded to F76, F79, F78 and Cu69; F74 is bonded to Cu61 and Cu70; F75 is bonded to Cu62 and Cu65; F77 is bonded to Cu63 and Cu72.", "eV": {"r²SCAN+rVV10": -4.75, "rev-vdW-DF2": -4.13, "RPBE": -3.13}, "agreement": "The slab's 2 methods with dispersion agree on the sign, and span 0.62 eV, or 13% of r²SCAN+rVV10's value. RPBE, without dispersion, has the same sign as r²SCAN+rVV10."}], "rate_constants": {"about": "log₁₀ of rates in s⁻¹ over one saddle at one site, by harmonic transition-state theory. Each takes its method's energies, and r²SCAN+rVV10's quantum vibrations of the atoms that the zero-point terms cover, with those under 50 cm⁻¹ raised to that. The spread is that of the methods with dispersion. It isn't the whole error, since tunnelling, other paths, anharmonic motion and the other atoms' entropy are left out. None is given where a barrier is too low for the theory, or from a molecule that the method binds by under 3kT. They haven't been checked against measurements, and aren't rates of growth or etching.", "tables": [{"of": "Backwards from the path's end over the saddle.", "rates": [{"celsius": 25, "log10_per_second": {"r²SCAN+rVV10": -40.0, "rev-vdW-DF2": -35.8, "RPBE": -32.4}, "spread_in_decades": 4.2}, {"celsius": 250, "log10_per_second": {"r²SCAN+rVV10": -17.7, "rev-vdW-DF2": -15.3, "RPBE": -13.3}, "spread_in_decades": 2.4}, {"celsius": 600, "log10_per_second": {"r²SCAN+rVV10": -5.9, "rev-vdW-DF2": -4.4, "RPBE": -3.3}, "spread_in_decades": 1.5}]}]}, "states": {"about": "All of these are r²SCAN+rVV10's, unless a key names another method. An atom's number is its place in the cell, and a bonded neighbour is any atom within about 1.3 times the sum of the covalent radii, which at a saddle can be a mere contact. Energies count from the surface before the step, with any arriving gas far away. An imaginary wavenumber is from DFT's curvature along a direction that the optimiser's model gave, so its size is a lower limit. Where a molecule has no bound empty level, its LUMO is a state of its box. A d band's centre is taken from 10 eV below the Fermi level to 5 eV above. The dipole is the whole cell's, and is positive where its positive end is on top.", "in_order": [{"state": "the surface before the step", "is": "a minimum", "bonded_neighbours_Å": {"Cu61": "Cu41 2.45, Cu49 2.46, Cu50 2.46, Cu52 2.46, Cu53 2.46, Cu70 2.52, Cu64 2.52", "Cu64": "Cu44 2.45, Cu56 2.46, Cu53 2.46, Cu55 2.46, Cu52 2.46, Cu61 2.52, Cu67 2.52"}, "bader_charges_e": {"Cu61": -0.01, "Cu64": 0.0}, "work_function_eV": 4.54, "d_band_centres_from_the_fermi_level_eV": {"Cu61": -2.46, "Cu64": -2.46}, "dipole_e_Å": -0.02}, {"state": "the arriving gas", "is": "a molecule of SF₆", "lengths_Å": {"F74–S73": 1.57}, "bonded_neighbours_Å": {"S73": "F75 1.57, F79 1.57, F77 1.57, F78 1.57, F74 1.57, F76 1.57", "F74": "S73 1.57"}, "bader_charges_e": {"S73": 4.15, "F74": -0.69}, "homo_lumo_gap_eV": {"r²SCAN+rVV10": 8.23}}, {"state": "the path's start", "is": "a minimum", "energy_eV": -0.28, "lengths_Å": {"F74–S73": 1.59, "Cu61–F74": 2.83, "Cu64–S73": 4.08}, "bonded_neighbours_Å": {"Cu61": "Cu41 2.44, Cu49 2.45, Cu52 2.46, Cu50 2.46, Cu53 2.46, Cu70 2.52, Cu64 2.53", "Cu64": "Cu44 2.44, Cu55 2.45, Cu52 2.46, Cu56 2.46, Cu53 2.46, Cu67 2.52, Cu61 2.53", "S73": "F76 1.57, F79 1.57, F75 1.57, F78 1.58, F74 1.59, F77 1.59", "F74": "S73 1.59"}, "bader_charges_e": {"Cu61": 0.04, "Cu64": 0.04, "S73": 4.11, "F74": -0.71, "sum over the atoms from the gas": -0.08}, "work_function_eV": 4.38, "dipole_e_Å": 0.07}, {"state": "the saddle", "is": "a saddle", "energy_eV": -0.13, "lengths_Å": {"F74–S73": 1.7, "Cu61–F74": 2.21, "Cu64–S73": 3.61}, "imaginary_wavenumber_per_cm": 311, "bonded_neighbours_Å": {"Cu61": "F74 2.21, Cu41 2.44, Cu49 2.45, Cu50 2.46, Cu52 2.47, Cu53 2.48, Cu70 2.51, Cu64 2.57", "Cu64": "F77 2.21, Cu44 2.44, Cu55 2.45, Cu56 2.46, Cu52 2.47, Cu53 2.48, Cu67 2.51, Cu61 2.57", "S73": "F76 1.58, F79 1.58, F75 1.60, F78 1.64, F74 1.70, F77 1.70", "F74": "S73 1.70, Cu61 2.21"}, "bader_charges_e": {"Cu61": 0.14, "Cu64": 0.14, "S73": 3.48, "F74": -0.62, "sum over the atoms from the gas": -0.4}, "work_function_eV": 4.66, "dipole_e_Å": -0.11, "other_bonds_since_the_reactants": "Cu64–F77 formed"}, {"state": "the path's end", "is": "a minimum", "energy_eV": -3.18, "lengths_Å": {"F74–S73": 2.62, "Cu61–F74": 1.96, "Cu64–S73": 3.45}, "bonded_neighbours_Å": {"Cu61": "F74 1.96, Cu41 2.43, Cu52 2.46, Cu49 2.48, Cu53 2.49, Cu50 2.51, Cu70 2.52, Cu64 2.53", "Cu64": "F77 1.95, Cu44 2.46, Cu55 2.49, Cu52 2.50, Cu56 2.50, Cu53 2.51, Cu67 2.53, Cu61 2.53", "S73": "F79 1.55, F75 1.55, F76 1.59, F77 2.00", "F74": "Cu61 1.96, Cu70 2.00"}, "bader_charges_e": {"Cu61": 0.26, "Cu64": 0.26, "S73": 2.68, "F74": -0.73, "sum over the atoms from the gas": -1.48}, "work_function_eV": 4.83, "dipole_e_Å": -0.25, "other_bonds_since_the_reactants": "Cu62–F78, Cu64–F77, Cu65–F78 and Cu70–F74 formed, and S73–F78 parted"}]}, "structures": {"about": "Positions in Å of the reacting groups and the atoms that hold them, with the vacuum along +z. The minima and saddles are r²SCAN+rVV10's. The slab is periodic in its plane, so two bonded atoms may be printed a cell apart.", "the path's start": "Cu41 7.55 0.00 9.77; Cu44 10.07 0.00 9.77; Cu49 6.29 -1.78 11.08; Cu50 6.29 1.78 11.08; Cu52 8.81 -1.78 11.08; Cu53 8.81 1.78 11.08; Cu55 11.33 -1.78 11.08; Cu56 11.33 1.78 11.08; Cu61 7.55 0.00 12.21; Cu62 7.55 3.56 12.21; Cu64 10.07 0.00 12.21; Cu65 10.07 3.56 12.21; Cu67 12.59 0.00 12.22; Cu70 5.03 0.00 12.22; S73 8.81 1.15 15.91; F74 7.69 0.51 14.99; F75 8.81 -0.14 16.81; F76 7.69 1.79 16.82; F77 9.92 0.51 14.99; F78 8.80 2.44 15.00; F79 9.92 1.79 16.82", "the saddle": "Cu41 7.55 0.00 9.78; Cu44 10.07 0.00 9.78; Cu49 6.29 -1.79 11.07; Cu50 6.29 1.79 11.07; Cu52 8.81 -1.78 11.07; Cu53 8.81 1.78 11.06; Cu55 11.33 -1.79 11.07; Cu56 11.33 1.79 11.07; Cu61 7.53 0.00 12.22; Cu62 7.55 3.56 12.21; Cu64 10.09 0.00 12.22; Cu65 10.07 3.56 12.21; Cu67 12.60 0.00 12.21; Cu70 5.02 0.00 12.21; S73 8.81 0.90 15.47; F74 7.63 0.31 14.41; F75 8.81 -0.50 16.24; F76 7.67 1.46 16.43; F77 10.00 0.31 14.41; F78 8.81 2.31 14.63; F79 9.95 1.46 16.43", "the path's end": "Cu41 7.55 0.00 9.77; Cu44 10.08 0.00 9.80; Cu49 6.28 -1.80 11.03; Cu50 6.29 1.80 11.02; Cu52 8.81 -1.78 11.05; Cu53 8.80 1.77 11.01; Cu55 11.33 -1.78 11.06; Cu56 11.33 1.79 11.05; Cu61 7.54 -0.02 12.20; Cu62 7.52 3.57 12.26; Cu64 10.07 0.00 12.27; Cu65 10.09 3.56 12.28; Cu67 12.60 0.00 12.19; Cu70 5.02 0.01 12.31; S73 8.38 1.30 14.98; F74 6.38 0.13 13.77; F75 8.16 0.05 15.87; F76 7.25 2.12 15.74; F77 9.89 0.25 14.20; F78 8.79 3.37 13.78; F79 9.50 1.93 15.85"}, "notes_on_the_results": {"doubts": ["By the path's end, S73–F78 parted too. The search didn't ask for that, and the energies include it."]}, "run_times": ["search for the step's paths with the learned potential PET-MAD and D3(BJ) (79 atoms): 2,114 s on 16 vCPUs (AMD EPYC).", "starts for a second search with the learned potential PET-MAD and D3(BJ) (79 atoms): 327 s on 8 vCPUs (AMD EPYC).", "searches for saddles and their ends with a learned potential, and not DFT (79 atoms): 90 s on one shared H100.", "r²SCAN+rVV10 relaxation, with the learned potential PET-MAD choosing the steps (72 atoms): 205 s on 16 vCPUs (AMD EPYC).", "r²SCAN+rVV10 single point, with a search for lower electronic states (72 atoms): 1,295 s on 16 vCPUs (Intel Xeon 6975P-C).", "r²SCAN+rVV10 relaxation of a molecule in the DFT code, with the learned potential PET-MAD choosing the steps (7 atoms): 19 s on 8 vCPUs (AMD EPYC).", "r²SCAN+rVV10 single point of a molecule in the DFT code, with a search for lower electronic states (7 atoms): 17 s on 8 vCPUs (AMD EPYC).", "r²SCAN+rVV10 search for saddles and their ends in the DFT code, with the learned potential PET-MAD choosing the steps (79 atoms): 1,582 s on 32 vCPUs (AMD EPYC).", "r²SCAN+rVV10 single point, with a search for lower electronic states, 8 runs (79 atoms): 481 to 1,225 s each on 32 vCPUs (AMD EPYC 9755, Intel Xeon, Intel Xeon 6975P-C).", "r²SCAN+rVV10 relaxation, with the learned potential PET-MAD choosing the steps, 5 runs (79 atoms): 155 to 637 s each on 32 vCPUs (AMD EPYC, AMD EPYC 9755, Intel Xeon, Intel Xeon 6975P-C).", "rev-vdW-DF2 single point, with a search for lower electronic states (79 atoms): 594 s on 32 vCPUs (AMD EPYC 9755).", "RPBE single point, with a search for lower electronic states (79 atoms): 336 s on 32 vCPUs (Intel Xeon 6975P-C).", "rev-vdW-DF2 single point of a molecule in the DFT code, with a search for lower electronic states (7 atoms): 13 s on 8 vCPUs (AMD EPYC).", "RPBE single point of a molecule in the DFT code, with a search for lower electronic states (7 atoms): 8 s on 8 vCPUs (AMD EPYC).", "rev-vdW-DF2 single point, with a search for lower electronic states (72 atoms): 742 s on 16 vCPUs (Intel Xeon).", "RPBE single point, with a search for lower electronic states (72 atoms): 437 s on 16 vCPUs (AMD EPYC).", "rev-vdW-DF2 single points on 3 structures in the DFT code, with a search for lower electronic states (79 atoms): 1,619 s on 32 vCPUs (AMD EPYC 9755).", "RPBE single points on 3 structures in the DFT code, with a search for lower electronic states (79 atoms): 1,536 s on 32 vCPUs (AMD EPYC 9755).", "r²SCAN+rVV10 force constants by finite differences in the DFT code, 3 runs (79 atoms): 2,068 to 4,220 s each on 32 vCPUs (AMD EPYC 9755, Intel Xeon).", "r²SCAN+rVV10 force constants by finite differences in the DFT code (7 atoms): 94 s on 8 vCPUs (AMD EPYC).", "r²SCAN+rVV10 force constants by finite differences in the DFT code (72 atoms): 726 s on 16 vCPUs (AMD EPYC)."]}